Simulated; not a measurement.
{"formula": "Li4FeZrO6", "space_group": "C2", "property": "effective masses", "method": {"name": "r²SCAN+U without spin–orbit coupling or phonons, as the bare bands' conductivity masses, averaged over each edge's carriers at 300 K", "program": "The DFT code and BoltzTraP2 26.3.1"}, "notes": ["A carrier's mass is the harmonic mean over directions.", "The distance to the next band is the least at one k-point, among the states within 0.1 eV of the edge.", "The moments are held in their order, which a real crystal may have lost at 300 K. Another order, even of nearly the same energy, can halve or double a heavy mass.", "These masses can depend strongly on the U, and with the same U two codes differed by a quarter in one of our tests. Real carriers in such a crystal may hop as small polarons, which are left out.", "The remaining notes are on the crystal's structure and ground state.", "In our tests on oxides, the gap in r²SCAN with a U missed measured ones by 0.5 eV on average, and was about as often too wide as too narrow.", "r²SCAN+U can choose the wrong magnetic order, or give one to a crystal that really has none."], "caution": "Some of these results are doubtful; see the notes after them.", "values": {"electron_mass_mₑ": 4.3, "electron_masses_by_direction_mₑ": {"along b": 3.1, "at 7° from the normal to the ab plane": 3.7, "at 7° from a": 9.6}, "electron_density_of_states_mass_mₑ": 4.9, "effective_density_of_conduction_states_at_300_K_per_cm3": 2.7e+20, "distance_to_the_next_conduction_band_of_its_spin_eV": 1.46, "hole_mass_mₑ": 2.5, "hole_masses_by_direction_mₑ": {"at 16° from the normal to the ab plane": 1.7, "along b": 1.8, "at 16° from a": 31}, "hole_density_of_states_mass_mₑ": 3.9, "effective_density_of_valence_states_at_300_K_per_cm3": 1.9e+20, "distance_to_the_next_valence_band_of_its_spin_eV": 0.9}, "structure": {"cell": {"a": 5.126, "b": 9.128, "c": 5.069, "beta": 107.81}, "sites": [["Li", "2a", 0, 0, 0], ["Li", "2a", 0, 0.3097, 0], ["Li", "2a", 0, 0.6241, 0], ["Li", "2b", 0, 0.1473, 0.5], ["Fe", "2b", 0, 0.4788, 0.5], ["Zr", "2b", 0, 0.8075, 0.5], ["O", "4c", 0.2295, 0.4782, 0.2798], ["O", "4c", 0.2311, 0.6447, 0.7403], ["O", "4c", 0.2414, 0.3325, 0.7402]], "relaxed_in": "r²SCAN+U (U = 2.5 eV on Fe)", "starting_structure": "a calculated one from the Open Quantum Materials Database"}, "ground_state": {"method": "r²SCAN+U", "program": "dft", "energy_above_hull_meV_per_atom": 39, "magnetic_order": "antiferromagnetic", "kind_of_order_is_decided_in_this_method": false}, "notes_on_the_results": {"notes": ["The gap of these bands, 0.51 eV, is well under HSE06's, 1.59, but HSE06 can overstate the gaps of such compounds, so either may be the nearer.", "The real crystal may be a metal, without these band edges.", "The magnetic cell is twice as large as the crystal's primitive cell. That folds the bands, so the next band can be the same one, brought from another wavevector.", "The remaining notes are on the crystal's structure and ground state.", "The magnetic order is undecided, since the lowest states are too close to rank with confidence.", "The gap depends on the order: in r²SCAN+U and on the same k-points, another state, with a net moment of 4.0 μB per formula unit, has a gap that is 0.23 eV narrower."], "on_the_method": {"known_error": "We have no test on magnets or on bands as narrow as its electrons', whose masses depend strongly on the functional and the U, and whose real carriers often hop as small polarons."}}, "run_times": {"this_property": ["r²SCAN+U single point with band energies, 6 runs (24 atoms, 160 k-points, spin-polarised): from 21 s (bands at 1 k-point) to 2.0 min (bands at 320 k-points) on 16 vCPUs (Intel Xeon), summing to 7.2 min.", "BoltzTraP2, band interpolation and Boltzmann transport (24 atoms, 4 bands, 407 irreducible k-points): 6 s on 4 vCPUs (Intel Xeon).", "Together these used 1.9 vCPU-hours."]}}